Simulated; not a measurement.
{"material": "Ti₃Pt₅ on ZnO(10-10)", "family": "contacts to zinc oxide and gallium oxide", "design": {"semiconductor": "ZnO", "face": "(10-10)", "contact": "Ti3Pt5"}, "name": "Ti₃Pt₅ on ZnO(10-10)", "semiconductor": "ZnO", "semiconductor_face": "(10-10)", "contact": "Ti3Pt5", "contact_structure": "relaxed from COD 1522192", "contact_space_group": "Ibam", "spin": "none, so any magnetic order is left out", "terminating_element": null, "segregated_element": null, "method": "Periodic cells of alternating semiconductor and contact, each with two interfaces and its own orientation of the contact, which takes the strain. The learned potential PET-MAD chose each cell's endings and arrangement. Our DFT code then relaxed all but the semiconductor's middle in r²SCAN (PAW, 480 eV). A barrier joins r²SCAN's Fermi level to the bulk's HSE06 band edges through the electrostatic potential in that middle, with spin–orbit coupling in the valence edge. It and the interface energy are means of the cell's two interfaces. The interface energy is against the bulk semiconductor and the strained contact, whose strain energy is the learned potential's, at the chemical potentials given, which are in the middle of any range that is left free, and against the pure element for any added atoms. That with no reservoir has each cell at the potentials that favour it least, of those that the two crystals allow. A relaxation has settled once its forces are under 0.12 eV/Å and the next step promises under 0.03 eV, or once they are under 0.35 eV/Å and two steps have gained under 0.03 eV.", "check_against_measurements": {"summary": "This method failed its comparison with measurements on such contacts. Against published electron barriers of 28 contacts on ZnO and β-Ga₂O₃, it was 0.57 eV off (root mean square), and 0.28 eV too low on average. The difference between two contacts was 0.75 eV off, which is worse than the 0.25 eV of predicting none, as it makes barriers vary with the metal far more than measured ones do. Compounds and interface energies are unchecked. That comparison came before the search was made to favour stoichiometric faces, and a rerun of most of its cases was still worse than predicting none. The calculated gaps of ZnO and β-Ga₂O₃ are only 2.50 and 4.19 eV, against a measured 3.35 (as quoted in Allen's thesis, University of Canterbury, 2008) and 4.88 (as quoted by Mock et al., Physical Review B 96, 245205, 2017), so hole barriers are probably too low. So these values are this method's, and aren't known to be a real contact's.", "properties": {}}, "notes": ["every interface is clean and at 0 K; the search lets the outer 3 to 4 Å of each crystal mix, which for a reactive metal can take up most or all of the contact, as that may be only 11 Å thick", "the search is short and can miss the lowest arrangement, and the barriers have no image lowering or band bending", "the k-mesh is shifted to leave out the zone's centre, so states at a band's very edge aren't sampled; a negative barrier means that the Fermi level lies in the band, and its size is rough", "VASP supplied the band edges' small steps from the k-mesh to the true extrema, and the spin–orbit shift", "in choosing the cells, any more or less O than a stoichiometric face has was priced at whichever end of the semiconductor's range of chemical potentials favours it least"], "caution": "Some of these results are doubtful; see the notes after them.", "electron_barrier_eV": -0.18, "hole_barrier_eV": 2.67, "hse06_band_gap_eV": 2.5, "interface_energy_J_per_m2": -0.3, "interface_energy_with_no_reservoir_J_per_m2": 0.7, "values_are": "means over the cells", "cells_without_a_result": 0, "barrier_standard_error_eV": 0.27, "barrier_standard_error_is": "from the 0.27 eV by which such a contact's cells usually scatter", "chemical_potentials_against_the_elements_eV": {"Zn": -1.64, "O": -1.64, "Ti": -1.37, "Pt": -0.82}, "cells": [{"contact_face": "(011)", "contact_strains_percent": [-4.1, -5.6], "area_angstrom2": 67.7, "formula": "O74Pt42Ti29Zn72", "electron_barrier_eV": -0.18, "hole_barrier_eV": 2.67, "interface_energy_J_per_m2": -0.3, "k_mesh": [6, 2, 1], "largest_force_eV_per_angstrom": 0.037, "relaxation_settled": true, "thickest_mixed_layer_angstrom": 0.1, "contact_atoms": 71, "contact_atoms_over_3.6_angstrom_from_the_semiconductors": 46, "structure_from_the_learned_potential": {"lattice_angstrom": [[0.0, 5.226, 0.0], [-12.955, 0.0, 0.0], [-2.444, 0.115, 41.987]], "species": ["Pt", "Pt", "Pt", "Pt", "Pt", "Pt", "Pt", "Pt", "Ti", "Ti", "Pt", "Pt", "Ti", "Ti", "Ti", "O", "Ti", "Zn", "O", "Zn", "Zn", "O", "O", "O", "Zn", "O", "Zn", "O", "O", "O", "Zn", "Zn", "Zn", "O", "Zn", "O", "O", "Zn", "Zn", "O", "Zn", "O", "Zn", "O", "O", "O", "Zn", "Zn", "Zn", "O", "O", "O", "O", "Zn", "Zn", "Zn", "Zn", "Zn", "O", "Zn", "O", "Zn", "O", "Zn", "O", "Zn", "O", "Zn", "O", "Zn", "O", "Zn", "O", "Zn", "O", "Zn", "O", "Zn", "O", "Zn", "O", "Zn", "O", "Zn", "O", "Zn", "O", "Zn", "O", "Zn", "O", "Zn", "O", "Zn", "O", "Zn", "O", "Zn", "O", "Zn", "O", "Zn", "O", "Zn", "O", "Zn", "O", "Zn", "O", "Zn", "O", "Zn", "O", "Zn", "O", "Zn", "O", "Zn", "O", "Zn", "O", "Zn", "Zn", "Zn", "Zn", "O", "O", "O", "O", "Zn", "Zn", "Zn", "O", "O", "O", "O", "Zn", "Zn", "Zn", "Zn", "O", "Zn", "O", "O", "O", "Zn", "Zn", "O", "O", "O", "Zn", "Zn", "O", "O", "Zn", "Zn", "Zn", "O", "O", "O", "Zn", "Ti", "O", "Ti", "Ti", "Ti", "Pt", "Pt", "Pt", "Ti", "Pt", "Pt", "Pt", "Pt", "Pt", "Pt", "Pt", "Ti", "Ti", "Pt", "Pt", "Ti", "Ti", "Ti", "Ti", "Pt", "Pt", "Pt", "Pt", "Pt", "Pt", "Pt", "Pt", "Ti", "Ti", "Ti", "Ti", "Pt", "Pt", "Ti", "Ti", "Pt", "Pt", "Pt", "Pt", "Pt", "Pt", "Pt", "Pt", "Ti", "Ti", "Pt", "Pt", "Ti", "Ti", "Ti", "Ti"], "cartesian_positions_angstrom": [[-3.78, 2.34, -16.655], [-10.158, 5.555, -16.108], [-1.305, 3.66, -16.21], [-7.865, 4.171, -15.365], [-7.709, 1.526, -15.588], [-5.224, 0.239, -15.26], [-1.886, 1.05, -15.25], [-12.46, -0.016, -14.967], [-5.735, 2.891, -14.785], [-12.273, 2.726, -14.626], [-9.798, 2.753, -14.147], [-3.291, 3.256, -14.124], [-9.852, 0.202, -13.426], [-3.343, 0.488, -13.3], [-6.541, 0.398, -13.12], [-12.934, 2.459, -12.776], [-0.055, 0.603, -12.713], [-7.721, 2.982, -12.57], [-8.245, 0.296, -12.278], [-5.029, 2.891, -12.231], [-1.919, 3.02, -12.136], [-11.285, 0.205, -12.023], [-4.929, 0.601, -12.092], [-1.793, 0.304, -12.023], [-10.927, 2.869, -12.011], [-8.082, 3.151, -10.483], [-8.124, 5.115, -10.282], [-4.86, 3.207, -10.308], [-11.285, 3.14, -10.175], [-1.641, 3.167, -10.237], [-4.89, 5.173, -10.176], [-11.3, 5.116, -10.035], [-1.684, 5.138, -10.035], [-6.538, 0.586, -9.374], [-6.52, 2.569, -9.409], [-12.966, 0.564, -9.317], [-9.66, 0.567, -9.31], [-12.958, 2.544, -9.322], [-9.581, 2.538, -9.336], [-3.304, 0.596, -9.273], [-3.292, 2.565, -9.304], [-6.486, 3.209, -7.551], [-6.495, 5.19, -7.464], [-9.687, 3.201, -7.502], [-12.954, 3.202, -7.483], [-3.25, 3.215, -7.47], [-9.691, 5.176, -7.402], [-12.956, 5.175, -7.381], [-3.268, 5.187, -7.369], [-11.323, 0.606, -6.545], [-1.627, 0.611, -6.534], [-4.898, 0.617, -6.536], [-8.083, 0.614, -6.53], [-11.313, 2.589, -6.541], [-4.891, 2.596, -6.538], [-1.625, 2.591, -6.523], [-8.071, 2.59, -6.527], [-4.864, -0.002, -4.641], [-4.86, 3.244, -4.694], [-1.62, -0.002, -4.633], [-1.619, 3.246, -4.685], [-11.334, -0.003, -4.64], [-11.334, 3.242, -4.697], [-8.094, -0.002, -4.639], [-8.095, 3.244, -4.69], [-6.478, 2.62, -3.74], [-6.478, 0.64, -3.74], [-3.239, 2.62, -3.74], [-3.239, 0.64, -3.74], [0.0, 2.62, -3.74], [0.0, 0.64, -3.74], [-9.716, 2.62, -3.74], [-9.716, 0.64, -3.74], [-3.239, 0.008, -1.87], [-3.239, 3.253, -1.87], [0.0, 0.008, -1.87], [0.0, 3.253, -1.87], [-9.716, 0.008, -1.87], [-9.716, 3.253, -1.87], [-6.478, 0.008, -1.87], [-6.478, 3.253, -1.87], [-4.858, 2.62, -0.935], [-4.858, 0.64, -0.935], [-1.619, 2.62, -0.935], [-1.619, 0.64, -0.935], [-11.336, 2.62, -0.935], [-11.336, 0.64, -0.935], [-8.097, 2.62, -0.935], [-8.097, 0.64, -0.935], [-1.619, 0.008, 0.935], [-1.619, 3.253, 0.935], [-11.336, 0.008, 0.935], [-11.336, 3.253, 0.935], [-8.097, 0.008, 0.935], [-8.097, 3.253, 0.935], [-4.858, 0.008, 0.935], [-4.858, 3.253, 0.935], [-3.239, 2.62, 1.87], [-3.239, 0.64, 1.87], [0.0, 2.62, 1.87], [0.0, 0.64, 1.87], [-9.716, 2.62, 1.87], [-9.716, 0.64, 1.87], [-6.478, 2.62, 1.87], [-6.478, 0.64, 1.87], [0.0, 0.008, 3.74], [0.0, 3.253, 3.74], [-9.716, 0.008, 3.74], [-9.716, 3.253, 3.74], [-6.478, 0.008, 3.74], [-6.478, 3.253, 3.74], [-3.239, 0.008, 3.74], [-3.239, 3.253, 3.74], [-1.616, 2.617, 4.649], [-1.616, 0.636, 4.688], [-11.339, 2.617, 4.641], [-11.336, 0.639, 4.681], [-8.098, 2.614, 4.647], [-8.099, 0.633, 4.694], [-4.856, 2.613, 4.64], [-4.859, 0.635, 4.676], [-4.854, 5.195, 6.507], [-11.352, 5.216, 6.515], [-1.585, 5.209, 6.526], [-8.121, 5.207, 6.536], [-11.359, 3.241, 6.533], [-1.596, 3.23, 6.55], [-4.844, 3.216, 6.546], [-8.105, 3.223, 6.556], [-3.213, 2.566, 7.412], [-9.75, 2.591, 7.411], [-6.471, 2.557, 7.397], [-3.229, 0.592, 7.449], [-6.475, 0.585, 7.464], [-9.744, 0.614, 7.491], [-12.941, 0.616, 7.52], [-12.947, 2.596, 7.477], [-3.202, 5.127, 9.258], [-6.458, 5.13, 9.29], [-9.842, 5.208, 9.332], [-9.803, 3.232, 9.316], [-12.89, 5.202, 9.366], [-3.19, 3.156, 9.342], [-6.448, 3.151, 9.343], [-12.934, 3.224, 9.39], [-8.158, 2.538, 10.029], [-4.807, 2.451, 10.112], [-8.111, 0.572, 10.134], [-1.61, 0.572, 10.224], [-4.827, 0.475, 10.219], [-1.579, 2.544, 10.254], [-11.346, 2.6, 10.326], [-11.359, 0.627, 10.454], [-8.262, 3.104, 11.96], [-8.374, 0.153, 11.956], [-1.692, 5.265, 12.049], [-4.537, 0.21, 12.13], [-4.724, 2.519, 12.181], [-1.535, 3.13, 12.218], [-11.351, 3.224, 12.285], [-11.479, 0.437, 12.467], [-6.496, 2.99, 12.735], [-6.409, 4.855, 12.714], [-3.113, 2.707, 13.328], [-12.873, 3.235, 13.427], [-9.661, 3.123, 13.362], [-3.075, 5.269, 14.082], [-9.484, 0.646, 14.033], [-0.513, 0.911, 14.114], [-6.958, 5.104, 14.566], [-7.242, 2.346, 14.985], [-11.589, 4.755, 15.329], [-4.963, 0.896, 15.812], [-4.747, 3.516, 15.441], [-11.314, 2.175, 15.511], [-2.37, 2.07, 15.897], [-9.108, 3.94, 15.967], [-9.12, 1.283, 16.664], [-2.727, 4.674, 16.657], [-0.368, 3.483, 17.221], [-6.816, 1.263, 17.772], [-0.202, 0.871, 16.92], [-6.845, 3.926, 17.294], [-4.3, 2.344, 17.928], [-10.864, 4.244, 17.867], [-11.204, 1.733, 18.398], [-4.701, 4.928, 18.498], [-2.178, 1.202, 18.725], [-8.72, 2.95, 18.745], [-2.306, 3.799, 19.194], [-9.015, 0.344, 19.294], [-6.224, 2.909, 19.851], [-12.849, 5.114, 19.478], [-0.206, 2.591, 20.054], [-6.705, 5.448, 20.308], [-11.056, 0.934, 21.063], [-4.218, 4.023, 20.916], [-4.106, 1.357, 20.815], [-10.635, 3.583, 20.516], [-1.69, 5.563, 21.341], [-8.336, 2.652, 21.403], [-2.133, 2.998, 22.028], [-8.847, 5.302, 22.093], [0.094, 1.429, 22.918], [-6.299, 3.896, 22.566], [-6.308, 1.285, 22.693], [0.358, 4.071, 22.392], [-3.688, 5.148, 23.262], [-10.313, 2.495, 23.212], [-4.171, 2.481, 23.573], [-10.843, 5.197, 24.036], [-1.879, 1.937, 24.839], [-8.404, 4.054, 24.569], [-1.438, 4.494, 24.281], [-8.34, 1.432, 24.37], [-5.815, 5.074, 24.947], [-12.167, 2.881, 25.106]]}, "structure_relaxed_in_r2scan": {"lattice_angstrom": [[0.0, 5.226, 0.0], [-12.955, 0.0, 0.0], [-2.357, 0.018, 42.003]], "species": ["Pt", "Pt", "Pt", "Pt", "Pt", "Pt", "Pt", "Pt", "Ti", "Ti", "Pt", "Pt", "Ti", "Ti", "Ti", "O", "Ti", "Zn", "O", "Zn", "Zn", "O", "O", "O", "Zn", "O", "Zn", "O", "O", "O", "Zn", "Zn", "Zn", "O", "Zn", "O", "O", "Zn", "Zn", "O", "Zn", "O", "Zn", "O", "O", "O", "Zn", "Zn", "Zn", "O", "O", "O", "O", "Zn", "Zn", "Zn", "Zn", "Zn", "O", "Zn", "O", "Zn", "O", "Zn", "O", "Zn", "O", "Zn", "O", "Zn", "O", "Zn", "O", "Zn", "O", "Zn", "O", "Zn", "O", "Zn", "O", "Zn", "O", "Zn", "O", "Zn", "O", "Zn", "O", "Zn", "O", "Zn", "O", "Zn", "O", "Zn", "O", "Zn", "O", "Zn", "O", "Zn", "O", "Zn", "O", "Zn", "O", "Zn", "O", "Zn", "O", "Zn", "O", "Zn", "O", "Zn", "O", "Zn", "O", "Zn", "O", "Zn", "Zn", "Zn", "Zn", "O", "O", "O", "O", "Zn", "Zn", "Zn", "O", "O", "O", "O", "Zn", "Zn", "Zn", "Zn", "O", "Zn", "O", "O", "O", "Zn", "Zn", "O", "O", "O", "Zn", "Zn", "O", "O", "Zn", "Zn", "Zn", "O", "O", "O", "Zn", "Ti", "O", "Ti", "Ti", "Ti", "Pt", "Pt", "Pt", "Ti", "Pt", "Pt", "Pt", "Pt", "Pt", "Pt", "Pt", "Ti", "Ti", "Pt", "Pt", "Ti", "Ti", "Ti", "Ti", "Pt", "Pt", "Pt", "Pt", "Pt", "Pt", "Pt", "Pt", "Ti", "Ti", "Ti", "Ti", "Pt", "Pt", "Ti", "Ti", "Pt", "Pt", "Pt", "Pt", "Pt", "Pt", "Pt", "Pt", "Ti", "Ti", "Pt", "Pt", "Ti", "Ti", "Ti", "Ti"], "cartesian_positions_angstrom": [[-3.857, 2.462, -16.697], [-10.252, 5.684, -16.044], [-1.393, 3.672, -16.219], [-8.013, 4.151, -15.424], [-7.674, 1.513, -15.544], [-5.174, 0.337, -15.234], [-2.036, 1.042, -15.324], [-12.606, 0.011, -15.0], [-5.766, 3.017, -14.808], [-12.221, 2.745, -14.681], [-9.752, 2.577, -14.111], [-3.29, 3.393, -14.163], [-9.773, 0.072, -13.436], [-3.373, 0.577, -13.274], [-6.543, 0.496, -13.141], [-12.906, 2.472, -12.818], [-0.001, 0.606, -12.754], [-7.707, 3.117, -12.589], [-8.217, 0.19, -12.246], [-5.038, 2.982, -12.265], [-1.924, 2.914, -12.198], [-11.274, 0.132, -12.052], [-4.948, 0.633, -12.066], [-1.79, 0.51, -12.046], [-10.934, 2.914, -12.042], [-8.065, 3.165, -10.444], [-8.112, 5.124, -10.259], [-4.852, 3.239, -10.321], [-11.287, 3.14, -10.188], [-1.631, 3.201, -10.298], [-4.883, 5.203, -10.178], [-11.293, 5.125, -10.064], [-1.686, 5.166, -10.122], [-6.525, 0.605, -9.356], [-6.5, 2.587, -9.411], [-12.97, 0.576, -9.344], [-9.665, 0.578, -9.304], [-12.968, 2.558, -9.349], [-9.583, 2.55, -9.349], [-3.283, 0.623, -9.285], [-3.272, 2.596, -9.338], [-6.476, 3.221, -7.535], [-6.489, 5.2, -7.466], [-9.688, 3.209, -7.496], [-12.957, 3.214, -7.498], [-3.242, 3.229, -7.485], [-9.692, 5.184, -7.411], [-12.959, 5.19, -7.424], [-3.256, 5.203, -7.399], [-11.331, 0.613, -6.55], [-1.62, 0.621, -6.536], [-4.884, 0.625, -6.537], [-8.082, 0.62, -6.525], [-11.32, 2.596, -6.554], [-4.875, 2.605, -6.546], [-1.621, 2.601, -6.534], [-8.07, 2.597, -6.534], [-4.862, 0.001, -4.653], [-4.859, 3.246, -4.689], [-1.619, 0.0, -4.648], [-1.62, 3.248, -4.682], [-11.335, -0.001, -4.656], [-11.335, 3.243, -4.695], [-8.094, -0.002, -4.647], [-8.094, 3.246, -4.683], [-6.478, 2.62, -3.74], [-6.478, 0.64, -3.74], [-3.239, 2.62, -3.74], [-3.239, 0.64, -3.74], [0.0, 2.62, -3.74], [0.0, 0.64, -3.74], [-9.716, 2.62, -3.74], [-9.716, 0.64, -3.74], [-3.239, 0.008, -1.87], [-3.239, 3.253, -1.87], [0.0, 0.008, -1.87], [0.0, 3.253, -1.87], [-9.716, 0.008, -1.87], [-9.716, 3.253, -1.87], [-6.478, 0.008, -1.87], [-6.478, 3.253, -1.87], [-4.858, 2.62, -0.935], [-4.858, 0.64, -0.935], [-1.619, 2.62, -0.935], [-1.619, 0.64, -0.935], [-11.336, 2.62, -0.935], [-11.336, 0.64, -0.935], [-8.097, 2.62, -0.935], [-8.097, 0.64, -0.935], [-1.619, 0.008, 0.935], [-1.619, 3.253, 0.935], [-11.336, 0.008, 0.935], [-11.336, 3.253, 0.935], [-8.097, 0.008, 0.935], [-8.097, 3.253, 0.935], [-4.858, 0.008, 0.935], [-4.858, 3.253, 0.935], [-3.239, 2.62, 1.87], [-3.239, 0.64, 1.87], [0.0, 2.62, 1.87], [0.0, 0.64, 1.87], [-9.716, 2.62, 1.87], [-9.716, 0.64, 1.87], [-6.478, 2.62, 1.87], [-6.478, 0.64, 1.87], [0.0, 0.008, 3.74], [0.0, 3.253, 3.74], [-9.716, 0.008, 3.74], [-9.716, 3.253, 3.74], [-6.478, 0.008, 3.74], [-6.478, 3.253, 3.74], [-3.239, 0.008, 3.74], [-3.239, 3.253, 3.74], [-1.615, 2.617, 4.66], [-1.615, 0.636, 4.683], [-11.339, 2.618, 4.654], [-11.336, 0.639, 4.678], [-8.099, 2.616, 4.663], [-8.1, 0.634, 4.69], [-4.857, 2.613, 4.653], [-4.858, 0.636, 4.672], [-4.853, 5.202, 6.516], [-11.351, 5.222, 6.525], [-1.579, 5.214, 6.533], [-8.123, 5.215, 6.546], [-11.359, 3.246, 6.533], [-1.589, 3.234, 6.549], [-4.846, 3.221, 6.548], [-8.11, 3.23, 6.562], [-3.208, 2.572, 7.422], [-9.755, 2.6, 7.436], [-6.474, 2.569, 7.42], [-3.224, 0.599, 7.444], [-6.477, 0.595, 7.462], [-9.746, 0.623, 7.5], [-12.937, 0.621, 7.529], [-12.943, 2.601, 7.499], [-3.191, 5.142, 9.269], [-6.463, 5.144, 9.302], [-9.841, 5.22, 9.353], [-9.813, 3.241, 9.331], [-12.891, 5.211, 9.39], [-3.176, 3.169, 9.334], [-6.456, 3.164, 9.352], [-12.928, 3.231, 9.396], [-8.166, 2.547, 10.058], [-4.796, 2.473, 10.112], [-8.114, 0.582, 10.157], [-1.606, 0.579, 10.244], [-4.825, 0.496, 10.201], [-1.572, 2.549, 10.28], [-11.352, 2.614, 10.371], [-11.359, 0.641, 10.474], [-8.27, 3.13, 11.968], [-8.397, 0.138, 11.98], [-1.721, 5.264, 12.091], [-4.516, 0.287, 12.128], [-4.736, 2.538, 12.157], [-1.54, 3.163, 12.192], [-11.374, 3.238, 12.315], [-11.492, 0.422, 12.5], [-6.491, 3.019, 12.737], [-6.396, 4.906, 12.692], [-3.093, 2.691, 13.326], [-12.89, 3.273, 13.484], [-9.672, 3.142, 13.381], [-3.122, 5.222, 14.116], [-9.477, 0.71, 14.054], [-0.557, 0.957, 14.14], [-6.93, 5.11, 14.555], [-7.292, 2.332, 14.951], [-11.59, 4.798, 15.3], [-4.98, 0.82, 15.892], [-4.764, 3.441, 15.395], [-11.343, 2.224, 15.541], [-2.389, 2.037, 15.923], [-9.085, 3.993, 15.972], [-9.159, 1.341, 16.693], [-2.777, 4.631, 16.675], [-0.386, 3.495, 17.23], [-6.842, 1.277, 17.8], [-0.246, 0.853, 16.931], [-6.757, 3.922, 17.221], [-4.322, 2.321, 17.972], [-10.862, 4.273, 17.842], [-11.244, 1.759, 18.363], [-4.729, 4.93, 18.547], [-2.164, 1.206, 18.747], [-8.694, 3.034, 18.716], [-2.319, 3.791, 19.203], [-9.06, 0.428, 19.296], [-6.24, 2.906, 19.86], [-12.84, 5.116, 19.514], [-0.201, 2.586, 20.045], [-6.74, 5.44, 20.318], [-11.05, 0.93, 21.074], [-4.232, 4.03, 20.946], [-4.116, 1.368, 20.815], [-10.653, 3.561, 20.462], [-1.704, 5.578, 21.364], [-8.366, 2.635, 21.405], [-2.116, 3.002, 21.994], [-8.875, 5.264, 22.102], [0.106, 1.521, 22.866], [-6.302, 3.893, 22.536], [-6.316, 1.285, 22.694], [0.382, 4.159, 22.342], [-3.602, 5.148, 23.297], [-10.282, 2.512, 23.239], [-4.149, 2.481, 23.561], [-10.889, 5.202, 24.066], [-1.861, 1.909, 24.819], [-8.428, 4.072, 24.592], [-1.326, 4.527, 24.257], [-8.326, 1.422, 24.373], [-5.796, 5.045, 24.884], [-12.147, 2.813, 25.175]]}}], "notes_on_the_results": {"notes": ["at electron barriers under 0.37 eV the Fermi level is inside r²SCAN's own conduction band, whose electrons may hold the barrier up", "a negative interface energy may mean that the two crystals gain by reacting, or may come from where a free chemical potential was put in its range. The barrier is that of the arrangements found, and another search could give a different one", "the search could add or remove atoms at the chemical potentials given, as if from a reservoir, and the interface energy includes what that gained; had the two crystals been their only source, with pure elements left over, the same cells would give 0.70 J/m², or less if those elements reacted in turn"]}, "run_times": ["structure search with the learned potential PET-MAD (217 atoms): 1,268 s on 16 vCPUs (AMD EPYC).", "r²SCAN relaxation in our DFT code (217 atoms): 1,028 s on 16 vCPUs (AMD EPYC).", "r²SCAN single point in our DFT code (217 atoms): 769 s on 60 vCPUs (AMD EPYC)."]}